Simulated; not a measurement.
{"formula": "ZnSO4·7H2O", "space_group": "P2_12_12_1", "property": "relaxed structure and ground state", "method": {"name": "PBEsol", "program": "dft", "in_general": "The crystal is relaxed with density functional theory in a plane-wave PAW code, using PBEsol, a GGA functional, with spin. DFT starts from a learned potential's guess (PET-MAD or PET-OMat) where that lies near the starting structure, and from the starting structure too where the guess goes far. A few collinear magnetic orders are tried wherever a moment survives, and the relaxation keeps the starting symmetry unless such an order lowers it. All this is at 0 K, for perfectly ordered crystals, without zero-point energy, spin–orbit coupling, a Hubbard U or long-range dispersion forces."}, "structure": {"cell": {"a": 6.647, "b": 11.8, "c": 11.958}, "sites": [["Zn", "4a", 0.0355, 0.0842, 0.3954], ["H", "4a", -0.0244, 0.5117, 0.3676], ["H", "4a", 0.0214, 0.8978, 0.5289], ["H", "4a", 0.0325, 0.6373, 0.8876], ["H", "4a", 0.0421, 0.561, 0.4859], ["H", "4a", 0.0984, 0.2686, 0.2754], ["H", "4a", 0.1405, 0.7672, 0.199], ["H", "4a", 0.0978, 0.9027, -0.0042], ["H", "4a", 0.2393, 0.5836, 0.9403], ["H", "4a", 0.1728, 0.7749, 0.9624], ["H", "4a", 0.2037, 0.8829, 0.4446], ["H", "4a", 0.1857, 0.4198, 0.7266], ["H", "4a", 0.1999, 0.918, 0.7214], ["H", "4a", 0.2441, 0.5454, 0.6833], ["H", "4a", 0.2567, 0.9528, 0.2448], ["S", "4a", -0.0017, 0.2189, 0.8234], ["O", "4a", -0.0066, 0.2437, 0.3295], ["O", "4a", 0.0126, 0.3455, 0.8256], ["O", "4a", 0.0538, 0.4934, 0.4369], ["O", "4a", 0.068, 0.1709, 0.9309], ["O", "4a", 0.0707, 0.9212, 0.4545], ["O", "4a", 0.1179, 0.6329, 0.9556], ["O", "4a", 0.1287, 0.1746, 0.7296], ["O", "4a", 0.2125, 0.6838, 0.6982], ["O", "4a", 0.1887, 0.0284, 0.2405], ["O", "4a", 0.1961, 0.8574, 0.9506], ["O", "4a", 0.2404, 0.5375, 0.1686]], "relaxed_in": "PBEsol", "starting_structure": "a measured one from the Crystallography Open Database", "before_relaxation": {"space_group": "P2_12_12_1", "cell": {"a": 6.772, "b": 11.728, "c": 11.973}, "sites": [["Zn", "4a", 0.0399, 0.0777, 0.3939], ["H", "4a", 0.015, 0.518, 0.374], ["H", "4a", 0.026, 0.885, 0.496], ["H", "4a", 0.038, 0.631, 0.903], ["H", "4a", 0.06, 0.568, 0.475], ["H", "4a", 0.085, 0.254, 0.271], ["H", "4a", 0.092, 0.754, 0.193], ["H", "4a", 0.122, 0.904, 0.005], ["H", "4a", 0.176, 0.585, 0.945], ["H", "4a", 0.186, 0.81, 0.965], ["H", "4a", 0.197, 0.871, 0.432], ["H", "4a", 0.21, 0.436, 0.714], ["H", "4a", 0.216, 0.912, 0.724], ["H", "4a", 0.238, 0.542, 0.695], ["H", "4a", 0.246, 0.964, 0.25], ["S", "4a", 0.0092, 0.2266, 0.817], ["O", "4a", 0.0047, 0.2392, 0.3293], ["O", "4a", 0.0171, 0.3511, 0.814], ["O", "4a", 0.0657, 0.5097, 0.4376], ["O", "4a", 0.0737, 0.1851, 0.9247], ["O", "4a", 0.0737, 0.9147, 0.4512], ["O", "4a", 0.1091, 0.627, 0.96], ["O", "4a", 0.1369, 0.1803, 0.7287], ["O", "4a", 0.1924, 0.6886, 0.7047], ["O", "4a", 0.1939, 0.0288, 0.2485], ["O", "4a", 0.2032, 0.8642, 0.964], ["O", "4a", 0.2269, 0.5318, 0.1726]]}}, "values": {"volume_Å3_per_atom": 8.69, "density_g_per_cm3": 2.04, "formation_energy_eV_per_atom": -1.215, "band_gap_eV": 4.9, "least_direct_gap_eV": 4.9, "magnetic_order": "none"}, "measured": ["The calculation began from the structure of COD 9017540 (Anderson et al., Mineralogical Magazine, 2005)."], "notes_on_the_results": {"notes": ["Relaxed ZnSO₄·7H₂O: space group P2_12_12_1, 108 atoms in the primitive cell, 8.69 Å³ per atom, 2.04 g/cm³", "Neighbours: Zn has 6 O at 2.02 to 2.21 Å [ZnO₆ octahedron, angles 86 to 96°]. H1, H5, H6, H7, H8, H9, H10, H12, H13 and H14 have 1 O at 0.99 to 1.01 Å, and face 1 O at 1.65 to 1.74 Å (O–H···O 169 to 176°). H2, H3, H4 and H11 have 1 O at 0.99 Å, and face 1 O at 1.79 to 1.87 Å (O–H···O 160 to 172°). S has 4 O (2 at 1.48, 1 at 1.50 and 1 at 1.51 Å). O1, O5, O6, O9, O10 and O11 have 2 H at 0.99 to 1.01 Å (104 to 110° apart) and 1 Zn at 2.02 to 2.21 Å. O2, O4, O7 and O8 have 1 S at 1.48 to 1.51 Å. O3 has 2 H at 0.99 and 1.00 Å (106° apart).", "The strongest bonds, judged by their lengths, form separate ZnO₆H₁₂, SO₄ and H₂O groups, and the shortest contact between those is H–O at 1.65 Å. Between atoms other than H it is O–O at 2.65 Å.", "DFT ends in this structure both from the starting structure and from a learned potential's guess.", "Formation energy: −1.215 eV per atom, from hcp Zn (space group P6_3/mmc), H₂ molecules, orthorhombic S₈ (space group Fddd) and O₂ molecules.", "Magnetism: no moments survive from a start with parallel spins.", "Band gap (PBEsol): 4.90 eV, direct, at Γ."]}, "run_times": {"this_calculation": ["The learned potential PET-MAD, first guess at the structure, which DFT may not use (108 atoms): 69 s on 4 vCPUs (Intel Xeon).", "PBEsol single point, 2 runs (108 atoms, 12 k-points, spin-polarised): 29 to 84 s each on 16 vCPUs (Intel Xeon).", "PBEsol relaxation, 4 runs (108 atoms): from 25 s (12 k-points, 6 steps) to 73 s (12 k-points, 8 steps) on 16 vCPUs, summing to 3.3 min.", "PBEsol single point with band energies, 2 runs (108 atoms, 12 k-points): 46 s (bands at 45 k-points) and 71 s (bands at 4 k-points) on 16 vCPUs.", "Together these used 2.0 vCPU-hours."]}}